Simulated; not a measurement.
{"formula": "KIO3", "space_group": "R3", "property": "spontaneous polarisation and its reversal", "method": {"name": "r²SCAN, with a search for a non-polar structure from which the Berry phase could be followed, at 0 K", "program": "The DFT code, with our own scripts for that search", "known_error": "The error of these figures isn't known, since our tests against measurement counted no such run."}, "notes": ["Of three far references that were found, DFT was given only the one that a learned potential, PET-OMat, chose after relaxing each itself. No value here is the potential's.", "References were sought only in the crystal's primitive cell. An antipolar order that needs a larger cell wasn't tried, and could lie far lower, even below the crystal.", "The values leave out spin–orbit coupling.", "The remaining notes are on the crystal's structure and ground state.", "The gap in r²SCAN is typically 20 to 30% too narrow, by our tests.", "With spin–orbit coupling a gap in r²SCAN is usually too narrow, so it needn't be nearer the real one than the gap without."], "caution": "Some of these results are doubtful; see the notes after them.", "values": {"spontaneous_polarisation_μC_per_cm2": null, "switching_barrier_upper_bound_meV_per_atom": null, "polar_well_depth_upper_bound_meV_per_atom": null, "ideal_switching_field_upper_bound_MV_per_cm": null}, "structure": {"cell": {"a": 12.571, "c": 7.798}, "sites": [["K", "3a", 0, 0, 0], ["K", "9b", 0.0098, 0.5204, 0.0014], ["I", "3a", 0, 0, 0.5081], ["I", "9b", 0.157, 0.334, 0.8366], ["O", "9b", 0.0364, 0.8944, 0.6172], ["O", "9b", 0.0484, 0.7749, 0.9861], ["O", "9b", 0.0839, 0.4157, 0.5743], ["O", "9b", 0.1844, 0.0585, 0.2701]], "relaxed_in": "r²SCAN", "starting_structure": "a calculated one from the Materials Project"}, "ground_state": {"method": "r²SCAN", "program": "dft", "energy_above_hull_meV_per_atom": 0, "magnetic_order": "none"}, "notes_on_the_results": {"notes": ["No polarisation or barrier is given. The reference is a non-polar structure halfway to the reversed crystal, but the electrons' state and its Berry phase couldn't be followed smoothly to it. Each atom is taken straight to a nearby place of its kind in the reversed copy, so routes on which a group turns far, and most on which layers slide, aren't tried.", "Relaxed with its symmetry held, the reference has space group Ibam, and came out 61.1 meV per atom above the crystal.", "With its own axes and origin, it has a = 9.01 Å, b = 9.119 Å and c = 8.159 Å, with K at 4a (0, 0, 0.25), K at 4b (0.5, 0, 0.25), I at 8j (0.2391, 0.2455, 0), O at 8e (0.25, 0.25, 0.25), O at 8j (0.0427, 0.287, 0) and O at 8j (0.227, 0.0471, 0).", "Another reference, in space group Pm-3m, lies 239 meV per atom above the crystal. It gives no polarisation, since it has no gap, or one under 0.15 eV, in r²SCAN (whose gaps are usually too narrow).", "The lowest reference did relax, but we give no depth for the polar well where a calculation on its route failed or is in doubt.", "The search went on to far references, which take a large shear, or a shift of over 1.2 Å for some atom or 0.56 Å as a root mean square. Their paths' values are printed only for comparison, since a real crystal may well not switch by so long a route.", "A far one, in space group C2/m, lies 177 meV per atom above the crystal. Its unrelaxed path's barrier is 694 meV per atom, and it carries 43.6 μC/cm²."]}, "run_times": {"this_property": ["r²SCAN relaxation, 10 runs (20 atoms): from 5 s (5×5×5 k-mesh, 4 steps) to 27 s (3×3×3 k-mesh, 18 steps) on 16 vCPUs (AMD EPYC), summing to 2.4 min.", "r²SCAN relaxation (20 atoms, 3×3×3 k-mesh, 12 steps): 38 s on 4 vCPUs (AMD EPYC).", "r²SCAN single point with band energies, 4 runs (20 atoms, 3×3×3 k-mesh): from 7 s (bands at 83 k-points) to 15 s (bands at 93 k-points) on 16 vCPUs (AMD EPYC), summing to 44 s.", "r²SCAN single point with band energies (20 atoms, 3×3×3 k-mesh, bands at 5 k-points): 12 s on 4 vCPUs (AMD EPYC).", "r²SCAN single point with Berry-phase polarisation, 31 runs (20 atoms, 5×5×5 k-mesh): 12 to 29 s each on 16 vCPUs (AMD EPYC), summing to 12 min.", "The learned potential PET-OMat, screening of polarisation-switching paths (20 atoms, 3 paths): 17 s on 4 vCPUs (Intel Xeon).", "r²SCAN single point (20 atoms, 120 k-points): 10 s on 16 vCPUs (AMD EPYC).", "Together these used 4.2 vCPU-hours."]}}